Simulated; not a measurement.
{"title": "COF₂ breaking the last Si–O back bond of (*O)SiF₃, on α-cristobalite SiO₂(101) with 4.9 single silanols per nm² (after 2 HF)", "sort": "cleavage of the last back bond", "process": "chemical etching, by neutral molecules or atoms in a vacuum, with no ions, light or solvent", "equation": "(*O)SiF₃ + COF₂(g) → *OCOF + SiF₄(g)", "notation": "A star marks an atom that is bound to the rest of the solid, a dot a dangling bond, and (g) one molecule or atom in the gas.", "surface": "α-cristobalite SiO₂(101) with 4.9 single silanols per nm². On the reacting Si atom, F took the place of OH. The surface had already been through (*O)₃SiF + HF(g) → (*O)₂SiF₂ + *OH. Then came (*O)₂SiF₂ + HF(g) → (*O)SiF₃ + *OH. Each earlier step gave the lowest such product that a search found, whatever its barrier.", "molecules": ["COF₂, carbonyl fluoride"], "series": [{"series": "A molecule breaks one of a surface atom's bonds (the proton's relay: none; the surface: α-cristobalite SiO₂(101) with 4.9 single silanols per nm²; the site: 1; the bond: to *O (a back bond); the atom's end groups: F₃; the atom's bonds to the solid: 1; the earlier steps: 2 × HF)", "what_changes": "the etchant", "here": "COF₂"}, {"series": "A molecule breaks one of a surface atom's bonds (the etchant: COF₂; the proton's relay: none; the atom's end groups: F₃; the atom's bonds to the solid: 1; the earlier steps: 2 × HF; the kind of bond: one to the solid)", "what_changes": "the surface and its site", "here": "α-cristobalite SiO₂(101) with 4.9 single silanols per nm²; site 1; (*O)SiF₃; bond to *O (a back bond)"}, {"series": "A molecule breaks one of a surface atom's bonds (the etchant: COF₂; the proton's relay: none; the surface: α-cristobalite SiO₂(101) with 4.9 single silanols per nm²; the site: 1; the atom's end groups at first: F; the kind of bond: one to the solid; the earlier steps' gas: HF)", "what_changes": "the number of earlier steps on that atom", "here": "2, (*O)SiF₃, bond to *O (a back bond)"}], "method": {"slab": "The slab was cut from the bulk crystal, with two sheets of tetrahedra. Its lowest layers are held at the bulk's places, and their cut bonds are capped with H. Its top was annealed with the learned potential PET-MAD-S 1.6, and r²SCAN+rVV10 then chose among several forms. For this record DFT relaxed all but the 40 held atoms of the slab's 115 (Si₃₂H₁₇O₆₃F₃), in a periodic cell of 12.86 by 12.86 Å at 99° (1.63 nm²) that is 25 Å high. The cell's sides and the held atoms' places were set beforehand, with our DFT code, another plane-wave PAW code.", "dft": "Plane-wave PAW DFT in VASP 6.6.1, with a cutoff of 500 eV, the Γ point alone, Gaussian smearing of 0.01 eV and a dipole correction. Each gas is one molecule in a box, at the same cutoff. The PAW datasets are VASP's C_GW_new, F_GW_new, H_GW, O_GW_new and Si, whose projectors are applied in real space on slabs. Structures were converged on r²SCAN+rVV10's own forces, to 0.03 eV/Å unless a doubt says otherwise, by our optimiser, in which a learned potential only chooses the next point. Each energy is then a single point from a fresh start, with its total moment held at a whole number. Where a closed shell on a slab had orbitals that polarise easily, or a narrow gap, a start with opposed moments was tried too, and a triplet if that won, if the gap was narrow or, in r²SCAN+rVV10, if one atom had filled and empty levels close together. A molecule with a small gap was tried at other total moments. Other methods began from r²SCAN+rVV10's moments, and on a slab kept an open shell's total. The lowest state is given, and that search can miss a lower one. The values in HSE06-D3(BJ), rev-vdW-DF2 and RPBE are such single points on r²SCAN+rVV10's structures, and not those methods' own minima or saddles. RPBE has no dispersion term, so can put a state that dispersion binds, as it does a large adsorbed molecule, far too high. Short launches in RPBE start each run, seed its spins, and print the charges of r²SCAN+rVV10's orbitals, which they then hold still. Their energies and forces, of which VASP can warn, aren't used. HSE06's exact exchange is on VASP's coarser grid (PRECFOCK = Fast), which by an estimate puts about 1% of such cases off by 0.02 to 0.05 eV, or over 10% of a small value.", "search": "Paths were searched with the potential PET-MAD (PET-MAD-S 1.6, learned from r²SCAN without spin), with D3(BJ) added. From 1 choice of reacting atoms it relaxed 179 poses with the bonds half made, tried to climb from 26 of them to saddles, and drove the bonds from 16 other starts, and found 16 paths, repeats included. One of the lowest paths was then tried in DFT. Each saddle has a negative curvature in DFT, and was followed down on both sides. A lower path, or another reaction altogether, may exist. Any barrier between the gas and the path's start wasn't searched for in DFT. Beside those counts, a second search from 40 new starts, with another learned potential, offered DFT no further path. The lowest product was also sought by a second search, from new starts.", "clusters": "A value “on a cluster” is the slab's in HSE06-D3(BJ), plus the named method's less HSE06-D3(BJ)'s on CH7F5O3Si3, which is cut from each structure around the reacting atoms, with H on its 6 cut bonds. A gas is its own cluster. Those runs are PySCF's, all-electron and scalar-relativistic (X2C), with density fitting and no counterpoise correction. The functionals are in x2c-TZVPPall with added diffuse functions, and the VV10 and rVV10 terms are evaluated on densities that were converged without them. Whatever the cluster leaves out, such as most of a molecule's binding by dispersion, stays the hybrid's. As a test of the cut, the change from r²SCAN+rVV10 to HSE06-D3(BJ) in the barrier differs by 0.03 eV between cluster and slab, or 2% of that value. In six steps of deposition, ωB97M-V's values on a cluster lay a mean 0.07 eV (6%) from its values on the whole slab in our DFT code, mostly binding more, and 0.19 eV (25%) for one adsorption.", "zero_point_terms": "They are harmonic, from the vibrations of 10 atoms at and around the reacting bonds, with all the others held. DFT's are from central differences of 0.03 Å, which soften the turning of an X–H, so that a free H₂'s or HF's reads up to about 200i cm⁻¹. "}, "known_errors": ["Where 17 saddles from the same search were set against experiments, mostly for small molecules on silicon and metals, r²SCAN+rVV10's energy from the gas was off by 0.38 eV on average (70% of their mean size), and too low in 16. Against seven measured activation energies of eliminations from silanes, halodisilanes and germanes in the gas, r²SCAN+rVV10 with zero-point terms was off by 0.18 eV on average (8%), and missed our mark on the changes between like reactions (0.28 eV off, or about 100% of their mean size). On those molecules ωB97M-V (7%) and CCSD(T) (5%) met our marks. The highest step of one atom's removal didn't predict the measured activation energies of eight whole etches of Si and SiO₂, and missed our mark. Three of those, all by halogens or their atoms, had a stage for which no path to a stable product was found, and the other five were off by 0.8 eV on average (about 80%). These checks, and any counts of repeated searches, are from calculations in our DFT code, another code. The quickest 26 of 28 steps that were searched afresh in both codes had the same sort of outcome, though in one a search found only a part of the path. Their r²SCAN+rVV10 barriers and other energies differed by a mean 0.018 eV (under 2%), and by at most 0.05 eV but for two reaction energies (0.13 and 0.28 eV), whose searches probably found different products. The other 2 weren't compared.", "In a random 44 steps with a whole barrier, a harder search from another seed moved that by a mean 0.04 eV (3%), and lowered no highest saddle by over 0.05 eV, but in two it found only a barrier 0.3 or 0.5 eV (5 or 48%) higher. Of eight with a partial or stray path, it lowered one by 1.05 eV (75% of those barriers' mean). Of 11 with no barrier, it gave a saddle in one. ", "Energies are electronic ones, extrapolated to no smearing, with no zero-point, thermal or entropy terms and no spin–orbit coupling. They hold for this slab and coverage, and the slab's size wasn't varied for this case.", "A surface that earlier steps prepared may not be in its lowest form. "], "reacting_bonds": {"mechanism_searched": "The reacting Si atom gains F, and the O atom from which it parts gains COF.", "site_and_mechanism": "directly", "bonds_to_form": ["Si81–F118", "O85–C116"], "bonds_to_break": ["F118–C116", "Si81–O85"]}, "outcome": "One saddle was found on the path.", "values": [{"quantity": "barrier", "definition": "The energy of the saddle less that of the adsorbed complex. The path itself starts 0.12 eV above the latter, and no barrier between those two was calculated.", "eV": {"r²SCAN+rVV10": 2.17, "HSE06-D3(BJ)": 2.63, "rev-vdW-DF2": 2.29, "RPBE": 3.62, "ωB97M-V on a cluster": 2.46}, "agreement": "The slab's 3 methods with dispersion span 0.46 eV, or 21% of r²SCAN+rVV10's value.", "zero_point_term_to_add_eV": {"r²SCAN+rVV10": 0.01}}, {"quantity": "saddle's energy from the gas", "definition": "The energy of the saddle less that of the reactants apart. It's negative where the saddle lies below the gas's level.", "eV": {"r²SCAN+rVV10": 1.77, "HSE06-D3(BJ)": 2.31, "rev-vdW-DF2": 1.98, "RPBE": 3.71, "ωB97M-V on a cluster": 2.15}, "agreement": "The slab's 3 methods with dispersion agree on the sign, and span 0.54 eV, or 31% of r²SCAN+rVV10's value. RPBE, without dispersion, has the same sign as r²SCAN+rVV10.", "zero_point_term_to_add_eV": {"r²SCAN+rVV10": 0.03}}, {"quantity": "reverse barrier", "definition": "The energy of the saddle less that of the path's end.", "eV": {"r²SCAN+rVV10": 2.35, "HSE06-D3(BJ)": 2.73, "rev-vdW-DF2": 2.46, "RPBE": 3.78, "ωB97M-V on a cluster": 2.62}, "agreement": "The slab's 3 methods with dispersion span 0.38 eV, or 16% of r²SCAN+rVV10's value.", "zero_point_term_to_add_eV": {"r²SCAN+rVV10": -0.01}}, {"quantity": "largest rise", "definition": "Each method's own largest rise from one state to a later one, between the reactants and the products, among the states that it calculated. In r²SCAN+rVV10 it's from the adsorbed complex to the saddle.", "eV": {"r²SCAN+rVV10": 2.17, "HSE06-D3(BJ)": 2.63, "rev-vdW-DF2": 2.29, "RPBE": 3.71, "ωB97M-V on a cluster": 2.46}, "agreement": "The slab's 3 methods with dispersion span 0.46 eV, or 21% of r²SCAN+rVV10's value.", "zero_point_term_to_add_eV": {"r²SCAN+rVV10": 0.01}}, {"quantity": "adsorption energy", "definition": "The energy of the adsorbed complex less that of the reactants apart. It's negative where the gas binds, before it reacts. Only places near the reacting sites were searched.", "eV": {"r²SCAN+rVV10": -0.4, "HSE06-D3(BJ)": -0.32, "rev-vdW-DF2": -0.31, "RPBE": 0.09, "ωB97M-V on a cluster": -0.31}, "agreement": "The slab's 3 methods with dispersion agree on the sign, and span 0.09 eV, or 23% of r²SCAN+rVV10's value. RPBE, without dispersion, has the opposite sign to r²SCAN+rVV10.", "zero_point_term_to_add_eV": {"r²SCAN+rVV10": 0.02}}, {"quantity": "reaction energy", "definition": "The energy of the products apart less that of the reactants apart. It's negative where the step releases energy. The surface after was relaxed from this path's end, and may not be in its lowest form.", "eV": {"r²SCAN+rVV10": -0.31, "HSE06-D3(BJ)": -0.22, "rev-vdW-DF2": -0.32, "RPBE": -0.4, "ωB97M-V on a cluster": -0.22}, "agreement": "The slab's 3 methods with dispersion agree on the sign, and span 0.10 eV, or 32% of r²SCAN+rVV10's value. RPBE, without dispersion, has the same sign as r²SCAN+rVV10.", "zero_point_term_to_add_eV": {"r²SCAN+rVV10": 0.01}}, {"quantity": "reaction energy to the lowest product found", "definition": "The same equation's energy, to the lowest product of a separate search over sites and conformers, which a learned potential proposed and DFT relaxed. No path to that product was calculated. This case's series take this value. Its route or site: directly. In it O85 is bonded to C116 and Si61; C116 is bonded to O117, O85 and F119.", "eV": {"r²SCAN+rVV10": -0.4, "HSE06-D3(BJ)": -0.32, "rev-vdW-DF2": -0.4, "RPBE": -0.52}, "agreement": "The slab's 3 methods with dispersion agree on the sign, and span 0.08 eV, or 20% of r²SCAN+rVV10's value. RPBE, without dispersion, has the same sign as r²SCAN+rVV10."}, {"quantity": "reaction energy before anything leaves", "definition": "The energy of the path's end less that of the reactants apart.", "eV": {"r²SCAN+rVV10": -0.58, "HSE06-D3(BJ)": -0.42, "rev-vdW-DF2": -0.48, "RPBE": -0.07, "ωB97M-V on a cluster": -0.47}, "agreement": "The slab's 3 methods with dispersion agree on the sign, and span 0.16 eV, or 28% of r²SCAN+rVV10's value. RPBE, without dispersion, has the same sign as r²SCAN+rVV10.", "zero_point_term_to_add_eV": {"r²SCAN+rVV10": 0.04}}, {"quantity": "desorption energy of what leaves", "definition": "The energy of the products apart less that of the path's end. It includes the surface's relaxation afterwards, and no barrier to it was searched for.", "eV": {"r²SCAN+rVV10": 0.26, "HSE06-D3(BJ)": 0.2, "rev-vdW-DF2": 0.16, "RPBE": -0.33, "ωB97M-V on a cluster": 0.25}, "agreement": "The slab's 3 methods with dispersion agree on the sign, and span 0.10 eV, or 38% of r²SCAN+rVV10's value. RPBE, without dispersion, has the opposite sign to r²SCAN+rVV10.", "zero_point_term_to_add_eV": {"r²SCAN+rVV10": -0.03}}], "rate_constants": {"about": "log₁₀ of rates in s⁻¹ over one saddle at one site, by harmonic transition-state theory. Each takes its method's energies, and r²SCAN+rVV10's quantum vibrations of the atoms that the zero-point terms cover, with those under 50 cm⁻¹ raised to that. The spread is that of the methods with dispersion. It isn't the whole error, since tunnelling, other paths, anharmonic motion and the other atoms' entropy are left out. None is given where a barrier is too low for the theory, or from a molecule that the method binds by under 3kT. They haven't been checked against measurements, and aren't rates of growth or etching.", "tables": [{"of": "From the gas over the saddle. It's for a free site and an ideal gas at 1 Torr, and holds while adsorbed molecules mostly desorb again. None is given where they would mostly fill the site. ", "rates": [{"celsius": 25, "log10_per_second": {"r²SCAN+rVV10": -32.0, "HSE06-D3(BJ)": -41.0, "rev-vdW-DF2": -35.4, "RPBE": -64.8, "ωB97M-V on a cluster": -38.3}, "spread_in_decades": 9.0}, {"celsius": 250, "log10_per_second": {"r²SCAN+rVV10": -18.9, "HSE06-D3(BJ)": -24.1, "rev-vdW-DF2": -20.9, "RPBE": -37.6, "ωB97M-V on a cluster": -22.5}, "spread_in_decades": 5.2}, {"celsius": 600, "log10_per_second": {"r²SCAN+rVV10": -11.7, "HSE06-D3(BJ)": -14.8, "rev-vdW-DF2": -12.9, "RPBE": -22.9, "ωB97M-V on a cluster": -13.9}, "spread_in_decades": 3.1}]}, {"of": "From the adsorbed complex over the saddle. The molecule can desorb instead, so this doesn't rank gases by how readily they react. ", "rates": [{"celsius": 25, "log10_per_second": {"r²SCAN+rVV10": -27.2, "HSE06-D3(BJ)": -34.9, "rev-vdW-DF2": -29.2, "RPBE": null, "ωB97M-V on a cluster": -32.0}, "spread_in_decades": 7.7}, {"celsius": 250, "log10_per_second": {"r²SCAN+rVV10": -11.7, "HSE06-D3(BJ)": -16.1, "rev-vdW-DF2": -12.8, "RPBE": null, "ωB97M-V on a cluster": -14.5}, "spread_in_decades": 4.4}, {"celsius": 600, "log10_per_second": {"r²SCAN+rVV10": -3.4, "HSE06-D3(BJ)": -6.1, "rev-vdW-DF2": -4.1, "RPBE": null, "ωB97M-V on a cluster": -5.1}, "spread_in_decades": 2.7}]}, {"of": "Backwards from the path's end over the saddle. The molecule can desorb instead, so this doesn't rank gases by how readily they react. ", "rates": [{"celsius": 25, "log10_per_second": {"r²SCAN+rVV10": -29.4, "HSE06-D3(BJ)": -35.8, "rev-vdW-DF2": -31.2, "RPBE": null, "ωB97M-V on a cluster": -33.9}, "spread_in_decades": 6.4}, {"celsius": 250, "log10_per_second": {"r²SCAN+rVV10": -12.6, "HSE06-D3(BJ)": -16.3, "rev-vdW-DF2": null, "RPBE": null, "ωB97M-V on a cluster": -15.2}}, {"celsius": 600, "log10_per_second": {"r²SCAN+rVV10": -3.6, "HSE06-D3(BJ)": null, "rev-vdW-DF2": null, "RPBE": null, "ωB97M-V on a cluster": null}}]}]}, "states": {"about": "All of these are r²SCAN+rVV10's, unless a key names another method. An atom's number is its place in the cell, and a bonded neighbour is any atom within about 1.3 times the sum of the covalent radii, which at a saddle can be a mere contact. Energies count from the surface before the step, with any arriving gas far away. An imaginary wavenumber is from DFT's curvature along a direction that the optimiser's model gave, so its size is roughly a lower limit. Stiff vibrations are the harmonic ones above 1300 cm⁻¹, of the atoms around the reacting bonds alone. A slab's gap and edges are those of the whole thin slab at its k-points, surface states and underside included, so they aren't the material's own. Where a molecule has no bound empty level, its LUMO is a state of its box. The dipole is the whole cell's, and is positive where its positive end is on top. Bader's charges are from VASP's smooth valence density, in basins that critic2 found, and in tests lay up to 0.23 e from those of our DFT code (about 6% of Si's, and 10% of H's). ", "in_order": [{"state": "the surface before the step", "is": "a minimum", "lengths_Å": {"Si81–O85": 1.59}, "bonded_neighbours_Å": {"Si81": "F111 1.57, F114 1.57, F112 1.57, O85 1.59", "O85": "Si81 1.59, Si61 1.62"}, "bader_charges_e": {"Si81": 3.28, "O85": -1.62}, "gap_eV": {"r²SCAN+rVV10": 6.63, "HSE06-D3(BJ)": 7.73}, "band_edges_from_the_vacuum_eV": {"r²SCAN+rVV10": {"highest_filled": -8.26, "lowest_empty": -1.62}, "HSE06-D3(BJ)": {"highest_filled": -9.2, "lowest_empty": -1.47}}, "dipole_e_Å": -0.17, "angles_deg": {"Si81–O85–Si61": 147}}, {"state": "the arriving gas", "is": "a molecule of COF₂", "lengths_Å": {"F118–C116": 1.32}, "stiff_vibrations_per_cm": [1967], "bonded_neighbours_Å": {"C116": "O117 1.17, F118 1.32, F119 1.32", "F118": "C116 1.32"}, "bader_charges_e": {"C116": 2.46, "F118": -0.65}, "homo_lumo_gap_eV": {"r²SCAN+rVV10": 7.49, "HSE06-D3(BJ)": 9.05}}, {"state": "the adsorbed complex", "is": "a minimum off the path, the lowest that was found with the gas whole, which may lie at another site", "energy_eV": -0.4, "lengths_Å": {"F118–C116": 1.31, "O117–H102": 2.02, "C116–O100": 2.76}, "stiff_vibrations_per_cm": [1930], "bonded_neighbours_Å": {"O100": "H104 0.98, Si76 1.63", "H102": "O98 0.96", "C116": "O117 1.18, F118 1.31, F119 1.31", "O117": "C116 1.18", "F118": "C116 1.31"}, "bader_charges_e": {"O100": -1.5, "H102": 0.68, "C116": 2.47, "O117": -1.19, "F118": -0.65, "sum over the atoms from the gas": -0.01}, "gap_eV": {"r²SCAN+rVV10": 6.47, "HSE06-D3(BJ)": 7.71}, "dipole_e_Å": -0.13}, {"state": "the path's start", "is": "a minimum", "energy_eV": -0.28, "lengths_Å": {"Si81–F118": 3.47, "O85–C116": 4.62, "F118–C116": 1.32, "Si81–O85": 1.59}}, {"state": "the saddle", "is": "a saddle", "energy_eV": 1.77, "lengths_Å": {"Si81–F118": 1.85, "O85–C116": 1.86, "F118–C116": 1.63, "Si81–O85": 1.78}, "angles_deg": {"C116–F118–Si81": 102, "O85–Si81–F118": 77, "F118–C116–O85": 80, "Si81–O85–C116": 96}, "imaginary_wavenumber_per_cm": 292, "stiff_vibrations_per_cm": [2036], "bonded_neighbours_Å": {"Si81": "F112 1.61, F114 1.63, F111 1.64, F118 1.85, O85 1.78, O78 1.92", "O85": "Si61 1.65, Si81 1.78", "C116": "O117 1.16, F119 1.29, F118 1.63", "F118": "C116 1.63, Si81 1.85"}, "bader_charges_e": {"Si81": 3.31, "O85": -1.46, "C116": 2.27, "F118": -0.67}, "gap_eV": {"r²SCAN+rVV10": 5.89, "HSE06-D3(BJ)": 7.25}, "dipole_e_Å": -0.41, "other_bonds_since_the_reactants": "O78–Si81 formed"}, {"state": "the path's end", "is": "a minimum", "energy_eV": -0.58, "lengths_Å": {"Si81–F118": 1.57, "O85–C116": 1.31, "F118–C116": 3.56, "Si81–O85": 4.06}, "stiff_vibrations_per_cm": [1888], "bonded_neighbours_Å": {"Si81": "F112 1.55, F111 1.56, F118 1.57, F114 1.58", "O85": "C116 1.31, Si61 1.67", "C116": "O117 1.19, O85 1.31, F119 1.35", "F118": "Si81 1.57"}, "bader_charges_e": {"Si81": 3.29, "O85": -1.38, "C116": 2.39, "F118": -0.83}, "gap_eV": {"r²SCAN+rVV10": 6.59, "HSE06-D3(BJ)": 7.71}, "dipole_e_Å": -0.27}, {"state": "the surface after the step", "is": "a minimum", "lengths_Å": {"O85–C116": 1.31}, "stiff_vibrations_per_cm": [1890], "bonded_neighbours_Å": {"O85": "C116 1.31, Si61 1.67", "C116": "O117 1.19, O85 1.31, F119 1.34"}, "bader_charges_e": {"O85": -1.39, "C116": 2.39}, "gap_eV": {"r²SCAN+rVV10": 6.62, "HSE06-D3(BJ)": 7.72}, "band_edges_from_the_vacuum_eV": {"r²SCAN+rVV10": {"highest_filled": -8.2, "lowest_empty": -1.57}, "HSE06-D3(BJ)": {"highest_filled": -9.13, "lowest_empty": -1.4}}, "dipole_e_Å": -0.14}, {"state": "the leaving gas", "is": "a molecule of SiF₄", "lengths_Å": {"Si81–F118": 1.56}, "bonded_neighbours_Å": {"Si81": "F114 1.56, F112 1.56, F111 1.56, F118 1.56", "F118": "Si81 1.56"}, "bader_charges_e": {"Si81": 3.3, "F118": -0.82}, "homo_lumo_gap_eV": {"r²SCAN+rVV10": 10.5, "HSE06-D3(BJ)": 11.51}}]}, "structures": {"about": "Positions in Å of the reacting groups and the atoms that hold them, with the vacuum along +z. The minima and saddles are r²SCAN+rVV10's. The slab is periodic in its plane, so two bonded atoms may be printed a cell apart.", "the path's start": "Si61 7.40 14.25 11.83; O78 3.48 12.94 12.52; Si81 5.69 13.76 14.37; O85 6.29 13.73 12.89; F111 4.48 14.75 14.53; F112 6.79 14.23 15.39; F114 5.21 12.33 14.78; C116 9.75 12.31 15.62; O117 10.81 11.81 15.50; F118 8.70 12.08 14.85; F119 9.39 13.16 16.55", "the saddle": "Si61 7.25 14.30 11.90; O78 3.68 12.77 12.48; Si81 4.60 14.17 13.42; O85 6.17 13.53 12.90; F111 4.38 14.97 12.00; F112 5.29 15.35 14.26; F114 3.16 14.35 14.17; C116 6.61 12.71 14.52; O117 6.94 11.60 14.45; F118 5.02 12.94 14.74; F119 7.13 13.72 15.13", "the path's end": "Si61 7.53 14.18 11.79; O78 3.53 13.12 12.53; Si81 3.84 13.06 15.89; O85 6.53 13.40 12.87; F111 4.45 14.24 15.08; F112 4.58 12.86 17.24; F114 2.34 13.48 16.18; C116 6.82 13.15 14.13; O117 6.34 12.31 14.82; F118 3.73 11.70 15.12; F119 7.75 14.01 14.59"}, "run_times": ["search for the lowest product with the learned potential PET-MAD and D3(BJ), 3 runs (113 to 119 atoms): 474 to 752 s each on 16 vCPUs (AMD EPYC).", "relaxations with the learned potential PET-MAD and D3(BJ) (115 atoms): 637 s on 8 vCPUs (AMD EPYC).", "search for the step's paths with the learned potential PET-MAD and D3(BJ) (119 atoms): 3,379 s on 16 vCPUs (AMD EPYC).", "starts for a second search with the learned potential PET-MAD and D3(BJ) (119 atoms): 468 s on 8 vCPUs (AMD EPYC).", "searches for saddles and their ends with a learned potential, and not DFT (119 atoms): 211 s on one shared H100.", "first guesses at the step's saddles with the learned potential PET-MAD and D3(BJ) (119 atoms): 556 s on 16 vCPUs (AMD EPYC).", "relaxations with a learned potential, and not DFT (114 atoms): 43 s on one shared H100.", "checks of the proposed structures with the learned potential PET-MAD and D3(BJ) (119 atoms): 28 s on 8 vCPUs (Intel Xeon).", "single points of a molecule or a capped cluster in HSE06-D3(BJ), ωB97M-V, r²SCAN+rVV10, in a triple-zeta basis, in PySCF, 4 runs (4 to 15 atoms): 21 to 102 s each on 8 vCPUs (AMD EPYC, Intel Xeon).", "single points of a molecule or a capped cluster in HSE06-D3(BJ), ωB97M-V, r²SCAN+rVV10, in a triple-zeta basis, in PySCF, 3 runs (19 atoms): 157 to 202 s each on 16 vCPUs (AMD EPYC, Intel Xeon)."]}